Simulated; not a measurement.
{"formula": "Ta2C", "space_group": "P-3m1", "property": "dilute substitutional solute", "of": {"solute": "Al"}, "method": {"name": "r²SCAN supercell, relaxed in a fixed cell and corrected for its strain", "program": "dft", "known_error": "In pure non-magnetic metals, plain r²SCAN missed 22 measured heats of solution by 0.13 eV on average and up to 0.5, 32 changes of volume by 0.6 Å³ and up to 3.8, with transition metals' the worst, and 18 bindings with a vacancy by 0.07 eV and up to 0.2, and all three heats at saturation were 0.3 to 0.7 eV too high; no compound was checked."}, "notes": ["One atom of Al took the place of one of Ta or C in a supercell of 54 atoms that repeats every 9.3 Å, and the atoms were relaxed in the fixed cell. Each of two unlike sites was calculated.", "No site between the atoms was calculated. Each relaxation kept its starting symmetry, so a lower form with less would have been missed. Zero-point motion and the entropy of vibrations are left out.", "The values leave out spin–orbit coupling."], "caution": "The crystal's structure or ground state is in some doubt; see the notes after the results.", "structure": {"cell": {"a": 3.11, "c": 4.943}, "sites": [["Ta", "2d", "1/3", "2/3", 0.2534], ["C", "1a", 0, 0, 0]], "relaxed_in": "r²SCAN", "starting_structure": "a measured one from the Crystallography Open Database"}, "values": {"replaces": "Ta", "heat_of_solution_from_its_element_eV": 1.15, "chemical_potential_of_the_replaced_atom_for_that_heat_from_its_element_eV": -0.64, "heat_of_solution_at_saturation_eV": 1.52, "change_of_volume_Å3_per_solute_atom": -1.9, "strongest_binding_with_a_neighbouring_vacancy_that_is_not_rare_at_that_chemical_potential_eV": 1.11, "that_vacancy_is_of": "C"}, "ground_state": {"method": "r²SCAN", "program": "dft", "energy_above_hull_meV_per_atom": 0, "magnetic_order": "none"}, "notes_on_the_results": {"notes": ["Its heat of solution on Ta is 1.15 eV, counted from fcc Al (space group Fm-3m). That is for the growth of the host that favours the solute most, with a chemical potential, counted from the element at 0 K, of −0.64 eV for Ta, in equilibrium with solid Ta₄C₃ from our own calculations. It would be 4.57 eV on C, in the growth that favours each. So those differences aren't site preferences. In a growth in which the host is poorest in Ta, the Al prefers the site of Ta to that of C by 4.70 eV. In a growth in which the host is poorest in C, the Al prefers the site of Ta to that of C by 2.78 eV. At saturation the heat on Ta is 1.52 eV, with chemical potentials, counted from the elements at 0 K, of −0.37 eV for Al and −0.64 eV for Ta, in equilibrium with solid Ta₃AlC₂ from the Materials Project. The higher that is, the less dissolves.", "Relaxing moves the nearest atoms: 3 C by 0.01 Å outwards on average. By the cell's stress and the host's bulk modulus, each atom of Al would shrink the crystal by 1.9 Å³, or 14% of a mean atom's volume. No moment was put on the solute.", "Its binding energy with a vacancy of C at 2.19 Å is 1.11 eV, so they attract. There the Al, which is on Ta, moves 0.07 Å away from the empty site. With other neighbours it is 0.59 eV for Ta at 3.03 Å, −0.11 eV for Ta at 3.11 Å and −0.35 eV for Ta at 3.08 Å. Each is counted from the solute and the vacancy in cells of their own, with every cell corrected for its strain. A lone vacancy takes 2.69 eV on C and 4.81 eV on Ta, in the growth for which the heat of solution is given. A kind that takes over 0.3 eV more than the cheapest is rare, and its binding doesn't count.", "The remaining notes are on the crystal's structure and ground state.", "Learned potentials relaxed some other structures of this formula and put them higher, and DFT didn't calculate them, so one may still be lower."]}, "run_times": {"this_property": ["Choice of a supercell: 4 s on 16 vCPUs (Intel Xeon).", "r²SCAN single point, 5 runs: from 35 s (3 atoms, 4,374 k-points) to 7.5 min (54 atoms, 243 k-points) on 4 vCPUs, summing to 12 min.", "r²SCAN single point, 13 runs: from 26 s (53 atoms, 3×3×3 k-mesh, spin-polarised) to 4.2 min (53 atoms, 243 k-points) on 16 vCPUs (AMD EPYC), summing to 23 min.", "r²SCAN single point (53 atoms, 243 k-points, spin-polarised): 9.5 min on 32 vCPUs (AMD EPYC).", "r²SCAN relaxation in a fixed cell, 16 runs (3×3×3 k-mesh): from 18 s (54 atoms, 4 steps) to 3.5 min (53 atoms, spin-polarised, 5 steps) on 16 vCPUs (AMD EPYC), summing to 15 min.", "r²SCAN relaxation in a fixed cell (54 atoms, 3×3×3 k-mesh, 4 steps): 1.7 min on 4 vCPUs (Intel Xeon Platinum 8488C).", "Together these used 16 vCPU-hours.", "Its runs, timed or not, include those on the perfect crystal, but not any shared ones behind its elements' energies and its competing phases."]}}